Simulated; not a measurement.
{"formula": "Be2TeSe", "space_group": "I-42d", "property": "self-trapping of a carrier as a small polaron", "of": {"carrier": "electron"}, "method": {"name": "r²SCAN supercell at one k-point, searched from several distortions in PBEsol, with the carrier's self-interaction avoided by taking its energy from an orbital of the distorted, neutral cell and its forces from a run with a twentieth of it", "program": "VASP 6.6.1, with our DFT code for the permittivities", "known_error": "In 34 cases in oxides and halides, of which only three were free holes, it agreed with measurement on whether a carrier traps itself."}, "notes": ["A starting distortion around a single atom was calculated for Be, and for no other element.", "The values leave out spin–orbit coupling.", "The remaining notes are on the crystal's structure and ground state.", "The gap in r²SCAN is typically 20 to 30% too narrow, by our tests.", "With spin–orbit coupling a gap in r²SCAN is usually too narrow, so it needn't be nearer the real one than the gap without."], "values": {"trapping_energy_eV": 0.0}, "structure": {"cell": {"a": 5.412, "c": 10.811}, "sites": [["Be", "8d", 0.2779, 0.25, 0.125], ["Te", "4a", 0, 0, 0], ["Se", "4b", 0, 0, 0.5]], "relaxed_in": "r²SCAN", "starting_structure": "a calculated one from the Alexandria database"}, "ground_state": {"method": "r²SCAN", "program": "our DFT code", "energy_above_hull_meV_per_atom": 28, "magnetic_order": "none"}, "notes_on_the_results": {"notes": ["The supercell has 48 atoms, and its images lie 10.1 Å apart. In that cell, at one mean-value k-point, away from Γ, VASP relaxed two starting distortions with PBEsol, in which none bound the electron, and then the likeliest of them with r²SCAN. In r²SCAN, at that k-point, the undistorted cell's lowest empty orbital is 51% on Be, 29% on Te and 20% on Se, counting only what lies within spheres about the atoms, which would miss much of it if it is s-like.", "No self-trapped electron was found. From the likeliest starting structure it spread too far to count as localised in both functionals, even when the forces that it exerts on the atoms were artificially increased. So the trapping energy is given as 0. A large polaron, wider than the cell, isn't ruled out."]}, "run_times": {"this_property": ["Our DFT code, r²SCAN single point (8 atoms, 75 k-points): 6 s on 4 vCPUs (Intel Xeon Platinum 8375C).", "Our DFT code, r²SCAN DFPT Γ-point phonons, permittivity and Born charges with their ground state (8 atoms, 5×5×5 k-mesh, further k-points of its own for the field's response): 16 s on 16 vCPUs (AMD EPYC)."]}}